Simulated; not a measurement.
{"formula": "Sr2Ni9Ga", "space_group": "Cmmm", "property": "orbital make-up of the electronic states", "method": {"name": "r²SCAN, with Löwdin's projections of the states", "program": "our DFT code", "known_error": "In our tests on 61 crystals, our DFT code and VASP agreed within 0.05 eV on a centre and 1 point on a share nine times in ten, but another choice of orbitals often changes a share by 10 to 60% of itself, and typically moves a centre by 0.1 eV, or by 0.3 for an early metal's d and 0.7 for a metal's p."}, "notes": ["Our DFT code projects the states on free atoms' orbitals, made orthogonal by Löwdin's method, and our own script averages over energy, so counts and shares are approximate.", "A shell's centre is the mean energy of the middle 80% of its filled states, over all its element's atoms, and its marks are the means around their 10% and 90% points. Its count includes its share of the bonds, so a formally empty shell has one too.", "Energies are from the Fermi level, and states are counted down to −12 eV, or −17 for Ga 4s and Ga 4p. A shell may have gaps between its marks, so its centre is a mean and needn't be a level. Weight in a distant band can pull a mark far out, and the centre too.", "Densities of states are of both spins, and are converged to about 5%, except beside narrow peaks and in dips. Those at the Fermi level are averaged over about 0.1 eV, so beside a steep edge they take in its tail.", "The rest of the states lies in shells that aren't named, such as most elements' outer s, or in no orbital, as between the atoms. Most metals' empty p shells aren't projected on, so their neighbours' counts and shares take in part of that weight.", "The empty d shell of Sr is projected on for the shares, and not for the counts.", "The d shell of Sr is wide enough to take in part of the neighbours' states, so its weight at the Fermi level can be too high.", "The remaining notes are on the crystal's structure and ground state.", "r²SCAN can give a metal moments that are too large, or that the real one lacks, and can choose the wrong order."], "values": {"filled_shells": {"Ni 3d": {"electrons_per_atom": 8.9, "centre_eV": -1.72, "lower_mark_eV": -3.2, "upper_mark_eV": -0.5}, "Ga 4s": {"electrons_per_atom": 1.4, "centre_eV": -7.09, "lower_mark_eV": -8.4, "upper_mark_eV": -2.7}, "Ga 4p": {"electrons_per_atom": 2.7, "centre_eV": -3.28, "lower_mark_eV": -5.5, "upper_mark_eV": -1.0}}, "states_at_the_fermi_level_per_eV_per_atom": 0.75, "mean_states_per_eV_per_atom_in_ranges_from_the_fermi_level": {"−1.5 to 0 eV": 2.09, "−0.3 to 0 eV": 1.03, "0 to 0.3 eV": 0.69, "0 to 1.5 eV": 0.51}, "shares_at_the_fermi_level_percent": {"Ni 3d": 82, "Sr 4d": 4, "Ga 4p": 3, "Ga 4s": 1, "the rest": 10}, "states_at_the_fermi_level_per_eV_per_atom_of_its_element": {"Sr 4d": 0.18, "Ni 3d": 0.82, "Ga 4s": 0.048, "Ga 4p": 0.28}}, "structure": {"cell": {"a": 5.05, "b": 8.738, "c": 7.833}, "sites": [["Sr", "4k", 0, 0, 0.2394], ["Ni", "2b", 0.5, 0, 0], ["Ni", "4e", 0.25, 0.25, 0], ["Ni", "4f", 0.25, 0.25, 0.5], ["Ni", "8n", 0, 0.3301, 0.2483], ["Ga", "2c", 0.5, 0, 0.5]], "relaxed_in": "r²SCAN", "starting_structure": "a calculated one, made by putting other elements into a structure from the Materials Project or the Crystallography Open Database and relaxing it with the learned potential PET-OMat"}, "ground_state": {"method": "r²SCAN", "program": "our DFT code", "energy_above_hull_meV_per_atom": 51, "magnetic_order": "ferromagnetic"}, "notes_on_the_results": {"notes": ["Within 1.5 eV of the Fermi level the density of states, per eV and atom and averaged over about 0.1 eV, is highest (2.90) at −0.75 eV. Within 1.5 eV of the Fermi level it is lowest (0.37) at +0.85 eV."]}, "run_times": {"this_property": ["Our DFT code, r²SCAN single point with density of states, 2 runs (12 atoms, 320 k-points, 2,025-point k-mesh for the density of states, spin-polarised): 86 to 98 s each on 16 vCPUs (AMD EPYC).", "Of these, the runs added for the analysis of the shells (methods run: r²SCAN) used 23 vCPU-minutes.", "Of these, the runs added for the analysis of the Fermi level (methods run: r²SCAN) used 26 vCPU-minutes.", "A calculation may also rest on runs that weren't added for it."]}}